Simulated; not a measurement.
{"formula": "Rb4Y3UTe8", "space_group": "R-3m", "property": "relaxed structure and formation energy", "method": {"name": "r²SCAN+rVV10", "program": "dft", "known_error": "On compounds of Pa to Cm in our tests, with or without rVV10, it missed over 50 measured formation enthalpies by 0.07 to 0.08 eV per atom and 147 volumes by 2.2% on average. Its competing phases and elements may have used any of our builds. Put on one zero, their energies agreed within 0.13 meV per atom in nine of ten, but about one magnetic run in fifty ended in another state."}, "notes": ["A learned potential took the relaxation's first steps, and DFT finished it. No distortion of lower symmetry was looked for, except any that an order of spins or orbitals brings, so the crystal may be unstable against one.", "The values with spin–orbit coupling rest on a further run, with no atom moved and the spins started along c. All the others leave it out. With Pa to Cm we haven't tested the coupling's effect on the formation energy against measurement, and it can differ much between functionals and between programs.", "The hull is built from a list of measured and predicted phases of these elements, in the same method. Most of those were relaxed by a learned potential and then loosely by DFT, which in a few left the potential's cell as it was.", "In our tests the cohesive energies of 22 transition metals missed by 0.4 eV per atom on average, and a compound carries its elements' errors in proportion.", "In our tests the cohesive energies of Th to Cm missed by up to 1 eV per atom.", "A label such as Rb1 counts that element's sites, in the structure's order.", "The formation energy is relative to bcc Rb, hcp Y (ferromagnetic in r²SCAN+rVV10, unlike the real metal; the moments lower that metal by about 40 meV per Y atom), α-U and trigonal Te.", "Our list of phases has no other structure of this formula, so none was compared.", "A partly filled 5f shell has several states in r²SCAN, and a calculation can end in one that is up to 0.1 eV per atom above the lowest, with another gap and another ranking of the magnetic orders.", "The moments on uranium are the spins alone, without the orbital moment, which opposes the spin and is usually as large or larger. The real moments on uranium, and their order, may be quite different, or they may vanish.", "Uranium has no stable isotope, so this crystal is radioactive.", "Its two gaps alone don't show whether spin–orbit coupling has inverted the bands.", "With spin–orbit coupling a gap in r²SCAN+rVV10 is usually too narrow, unless the bands are inverted, so it needn't be nearer the real one than the gap without.", "r²SCAN+rVV10 can choose the wrong magnetic order, or give one to a crystal that really has none."], "caution": "Some of these results are doubtful; see the notes after them.", "structure": {"cell": {"a": 9.048, "c": 25.314}, "sites": [["Rb", "3a", 0, 0, 0], ["Rb", "9e", 0.5, 0, 0], ["Y", "9d", 0.5, 0, 0.5], ["U", "3b", 0, 0, 0.5], ["Te", "6c", 0, 0, 0.2338], ["Te", "18h", 0.1634, 0.8366, 0.0986]], "relaxed_in": "r²SCAN+rVV10", "before_relaxation": {"source": "a calculated one from the Alexandria database", "space_group": "R-3m", "cell": {"a": 9.084, "c": 25.688}, "sites": [["Rb", "3a", 0, 0, 0], ["Rb", "9e", 0.5, 0, 0], ["Y", "9d", 0.5, 0, 0.5], ["U", "3b", 0, 0, 0.5], ["Te", "6c", 0, 0, 0.2331], ["Te", "18h", 0.1651, 0.8349, 0.0998]]}}, "values": {"formation_energy_eV_per_atom": -1.554, "energy_above_hull_meV_per_atom": 2, "cohesive_energy_eV_per_atom": 4.2, "band_gap_eV": 0.4, "density_g_per_cm3": 5.18, "volume_Å3_per_atom": 37.39, "magnetic_order": "ferromagnetic", "kind_of_order_is_decided_in_this_method": false, "net_moment_μB_per_formula_unit": 3.0, "formation_energy_with_spin_orbit_eV_per_atom": -1.539, "band_gap_with_spin_orbit_eV": 0.22, "dimensions_of_bonding": 3, "is_polar": false, "nearest_neighbours_Å": {"Y–Te": 3.11, "U–Te": 3.17, "Rb–Te": 3.58}, "neighbours": {"Rb1": "6 Te at 3.58 Å [RbTe₆ octahedron, angles 77 to 103°]", "Rb2": "6 Te at 3.63 Å [RbTe₆ octahedron, angles 77 to 103°]", "Y": "6 Te (4 at 3.11 and 2 at 3.12 Å) [YTe₆ octahedron, angles 87 to 93°]", "U": "6 Te at 3.17 Å [UTe₆ octahedron, angles 87 to 93°]", "Te1": "3 Y at 3.12 Å and 3 Rb at 3.63 Å", "Te2": "2 Y at 3.11 Å, 1 U at 3.17 Å and 3 Rb (1 at 3.58 and 2 at 3.63 Å)"}, "lowest_mixture_of_other_formulas": [{"formula": "RbYTe2", "space_group": "R-3m", "share_of_atoms": 0.75, "formation_energy_eV_per_atom": -1.66, "structure_is_by_analogy": true}, {"formula": "RbUTe2", "space_group": "R-3m", "share_of_atoms": 0.25, "formation_energy_eV_per_atom": -1.246, "structure_is_from": "Alexandria"}], "energy_above_that_mixture_meV_per_atom": 2}, "notes_on_the_results": {"notes": ["Through its 6 Te, Y shares edges with 4 Y and 2 U. Through its 6 Te, U shares edges with 6 Y. That count leaves out Rb.", "The magnetic order is undecided, since the lowest states are too close to rank with confidence. The spins lie 9.0 Å or more apart and hardly couple, so they would be paramagnetic at all but the lowest temperatures.", "Whether the band gap is direct is left open, since the calculated cell is nearly 4 copies of a smaller one, whose bands it folds together.", "In r²SCAN+rVV10, a gap as narrow as this crystal's is often half the real one, or less."]}, "run_times": {"relaxation_and_ground_state": ["The learned potential PET-OMat, first guess at the structure, which DFT may not use (16 atoms): 7 s on 4 vCPUs (AMD EPYC).", "r²SCAN+rVV10 single point (16 atoms, 16 k-points, spin-polarised): 2.6 min on 4 vCPUs (Intel Xeon).", "r²SCAN+rVV10 single point, 6 runs (spin-polarised): from 30 s (16 atoms, 50 k-points, light settings) to 3.9 min (32 atoms, 32 k-points, light settings) on 16 vCPUs (Intel Xeon), summing to 8.5 min.", "r²SCAN+rVV10 relaxation, 3 runs (spin-polarised): from 88 s (16 atoms, 4×4×4 k-mesh, 2 steps) to 5.6 min (32 atoms, 32 k-points, 2 steps) on 16 vCPUs (Intel Xeon), summing to 10 min.", "r²SCAN+rVV10 single point (16 atoms, 50 k-points, light settings): 16 s on 4 vCPUs (Intel Xeon).", "r²SCAN+rVV10 single point with band energies, 4 runs (16 atoms, spin-polarised): from 49 s (25 k-points, bands at 10 k-points) to 85 s (4×4×4 k-mesh, bands at 32 k-points) on 16 vCPUs (Intel Xeon), summing to 4.3 min.", "r²SCAN+rVV10+SOC single point with band energies, 2 runs (16 atoms, 25 k-points): 3.5 min (bands at 10 k-points) and 12 min (with a search for the band edges over many further k-points) on 16 vCPUs (Intel Xeon).", "Together these used 10 vCPU-hours."]}}